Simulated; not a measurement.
{"formula": "SnRuTe", "space_group": "P2_1/c", "property": "effective masses", "method": {"name": "r²SCAN without spin–orbit coupling or phonons, as the bare bands' conductivity masses, averaged over each edge's carriers at 300 K", "program": "The DFT code and BoltzTraP2 26.3.1", "known_error": "We have no test on the edges of a gap that may lie between d levels, whose masses depend strongly on the functional."}, "notes": ["A carrier's mass is the harmonic mean over directions.", "The distance to the next band is the least at one k-point, among the states within 0.1 eV of the edge.", "Spin–orbit coupling on its heavy atoms can change the masses markedly.", "Spin–orbit coupling splits a degenerate valence top, and can make the holes' density-of-states mass lighter.", "Coordinates of k are in the reciprocal axes of the conventional cell."], "caution": "Some of these results are doubtful; see the notes after them.", "structure": {"cell": {"a": 6.459, "b": 6.762, "c": 6.815, "beta": 118.01}, "sites": [["Sn", "4e", 0.1508, 0.162, 0.2991], ["Ru", "4e", 0.262, 0.5064, 0.5023], ["Te", "4e", 0.3403, 0.6281, 0.1752]], "relaxed_in": "r²SCAN", "starting_structure": "a calculated one from the Alexandria database"}, "values": {"electron_mass_mₑ": 0.82, "electron_masses_by_direction_mₑ": {"at 6° from [10−1]": 0.63, "at 2° from [101]": 0.65, "along b": 1.8}, "electron_density_of_states_mass_mₑ": 1.4, "effective_density_of_conduction_states_at_300_K_per_cm3": 4.3e+19, "conduction_bottom_at": "near k = (0.56, 0, −0.29)", "distance_to_the_next_conduction_band_eV": 0.44, "hole_mass_mₑ": 0.7, "hole_masses_by_direction_mₑ": {"normal to the ab plane": 0.58, "along b": 0.67, "along a": 0.9}, "hole_density_of_states_mass_mₑ": 1.7, "effective_density_of_valence_states_at_300_K_per_cm3": 5.4e+19, "valence_top_at": "zone-boundary point k = (0, 0.5, 0)", "distance_to_the_next_valence_band_eV": 0.0}, "ground_state": {"method": "r²SCAN", "program": "dft", "energy_above_hull_meV_per_atom": 21, "magnetic_order": "none"}, "notes_on_the_results": {"notes": ["Two bands meet at the valence top.", "HSE06 puts the valence top near k = (0.4, 0, 0.14), so the holes' masses may differ from these.", "The gap of these bands, 0.27 eV, is well under HSE06's with spin–orbit coupling, 0.64, but HSE06 can overstate the gaps of such compounds, so either may be the nearer.", "The remaining notes are on the crystal's structure and ground state.", "In r²SCAN, a gap as narrow as this crystal's is often half the real one, or less."]}, "run_times": {"this_property": ["r²SCAN single point with band energies, 6 runs (12 atoms, 96 k-points): from 12 s (bands at 65 k-points) to 30 s (bands at 282 k-points) on 16 vCPUs (AMD EPYC), summing to 2.1 min.", "r²SCAN single point with band energies (12 atoms, 96 k-points, bands at 1 k-point): 15 s on 4 vCPUs (AMD EPYC).", "BoltzTraP2, band interpolation and Boltzmann transport (12 atoms, 6 bands, 707 irreducible k-points): 42 s on 4 vCPUs (AMD EPYC).", "Together these used 38 vCPU-minutes."]}}